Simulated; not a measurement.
{"formula": "Sc2NiIn2Sn4", "space_group": "Cmmm", "property": "orbital make-up of the electronic states", "method": {"name": "r²SCAN, with Löwdin's projections of the states", "program": "our DFT code", "known_error": "In our tests on 61 crystals, our DFT code and VASP agreed within 0.05 eV on a centre and 1 point on a share nine times in ten, but another choice of orbitals often changes a share by 10 to 60% of itself, and typically moves a centre by 0.1 eV, or by 0.3 for an early metal's d and 0.7 for a metal's p."}, "notes": ["Our DFT code projects the states on free atoms' orbitals, made orthogonal by Löwdin's method, and our own script averages over energy, so counts and shares are approximate.", "A shell's centre is the mean energy of the middle 80% of its filled states, over all its element's atoms, and its marks are the means around their 10% and 90% points. Its count includes its share of the bonds, so a formally empty shell has one too.", "Energies are from the Fermi level, and states are counted down to −12 eV, or −17 for Sc 3d, In 5s, In 5p, Sn 5s and Sn 5p. A shell may have gaps between its marks, so its centre is a mean and needn't be a level. Weight in a distant band can pull a mark far out, and the centre too.", "Densities of states are of both spins, and are converged to about 5%, except beside narrow peaks and in dips. Those at the Fermi level are averaged over about 0.1 eV, so beside a steep edge they take in its tail.", "The rest of the states lies in shells that aren't named, such as most elements' outer s, or in no orbital, as between the atoms. Most metals' empty p shells aren't projected on, so their neighbours' counts and shares take in part of that weight.", "The d shell of Sc is wide enough to take in part of the neighbours' states, so its weight in the filled states and at the Fermi level can be too high.", "These states are calculated without spin–orbit coupling, which would split In 5p and Sn 5p."], "structure": {"cell": {"a": 4.244, "b": 22.011, "c": 4.274}, "sites": [["Sc", "4i", 0, 0.1831, 0], ["Ni", "2c", 0.5, 0, 0.5], ["In", "4j", 0, 0.073, 0.5], ["Sn", "4i", 0, 0.4283, 0], ["Sn", "4j", 0, 0.2974, 0.5]], "relaxed_in": "r²SCAN", "starting_structure": "a calculated one, made by putting other elements into a structure from the Materials Project or the Crystallography Open Database and relaxing it with the learned potential PET-OMat"}, "values": {"filled_shells": {"Sc 3d": {"electrons_per_atom": 1.9, "centre_eV": -1.56, "lower_mark_eV": -5.4, "upper_mark_eV": -0.2}, "Ni 3d": {"electrons_per_atom": 8.9, "centre_eV": -1.9, "lower_mark_eV": -3.1, "upper_mark_eV": -1.1}, "In 5s": {"electrons_per_atom": 1.2, "centre_eV": -5.68, "lower_mark_eV": -9.3, "upper_mark_eV": -1.8}, "In 5p": {"electrons_per_atom": 2.1, "centre_eV": -3.66, "lower_mark_eV": -8.8, "upper_mark_eV": -0.6}, "Sn 5s": {"electrons_per_atom": 1.4, "centre_eV": -7.31, "lower_mark_eV": -9.8, "upper_mark_eV": -2.8}, "Sn 5p": {"electrons_per_atom": 2.8, "centre_eV": -2.97, "lower_mark_eV": -7.1, "upper_mark_eV": -0.7}}, "states_at_the_fermi_level_per_eV_per_atom": 0.44, "mean_states_per_eV_per_atom_in_ranges_from_the_fermi_level": {"−1.5 to 0 eV": 0.66, "−0.3 to 0 eV": 0.49, "0 to 0.3 eV": 0.41, "0 to 1.5 eV": 0.43}, "shares_at_the_fermi_level_percent": {"Sc 3d": 37, "Sn 5p": 29, "In 5p": 14, "Ni 3d": 9, "Sn 5s": 3, "In 5s": 3, "the rest": 4}, "states_at_the_fermi_level_per_eV_per_atom_of_its_element": {"Sc 3d": 0.73, "Ni 3d": 0.35, "In 5s": 0.055, "In 5p": 0.28, "Sn 5s": 0.032, "Sn 5p": 0.29}}, "ground_state": {"method": "r²SCAN", "program": "our DFT code", "energy_above_hull_meV_per_atom": 12, "magnetic_order": "none"}, "notes_on_the_results": {"notes": ["Within 1.5 eV of the Fermi level the density of states, per eV and atom and averaged over about 0.1 eV, is highest (1.13) at the lower end of that range. Within 1.5 eV of the Fermi level it is lowest (0.29) at +0.55 eV."]}, "run_times": {"this_property": ["Our DFT code, r²SCAN single point with density of states (9 atoms, 648 k-points, 3,840-point k-mesh for the density of states): 49 s on 16 vCPUs (AMD EPYC)."]}}